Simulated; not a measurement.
{"formula": "Ti5Au2Al", "space_group": "I4/mmm", "property": "relaxed structure and formation energy", "method": {"name": "r²SCAN", "program": "our DFT code", "known_error": "On alloys and other crystals with few anions or none in our tests, it missed measured formation enthalpies by 0.05 eV per atom and volumes by 1.5% on average. Its competing phases and elements may have used any of our builds. Put on one zero, their energies agreed within 0.13 meV per atom in nine of ten, but about one magnetic run in fifty ended in another state."}, "notes": ["The values with spin–orbit coupling rest on a further run, with no atom moved and the spins started along c. All the others leave it out. In our tests on six compounds, our DFT code and VASP differed by 0.01 eV per atom on average in the coupling's effect on the formation energy.", "The hull is built from a list of measured and predicted phases of these elements, in the same method. Most of those were relaxed by a learned potential and then loosely by DFT, which in a few left the potential's cell as it was.", "In our tests the cohesive energies of 22 transition metals missed by 0.4 eV per atom on average, and a compound carries its elements' errors in proportion.", "The states at the Fermi level are averaged over about 0.1 eV.", "A label such as Ti1 counts that element's sites, in the structure's order.", "The formation energy is relative to ω-Ti (lower in r²SCAN than its usual form), fcc Au and fcc Al.", "Our list of phases has no other structure of this formula, so none was compared.", "r²SCAN can give a metal moments that are too large, or that the real one lacks, and can choose the wrong order."], "caution": "Some of these results are doubtful; see the notes after them.", "structure": {"cell": {"a": 4.061, "c": 16.283}, "sites": [["Ti", "2a", 0, 0, 0], ["Ti", "8g", 0, 0.5, 0.1246], ["Au", "4e", 0, 0, 0.2558], ["Al", "2b", 0, 0, 0.5]], "relaxed_in": "r²SCAN", "before_relaxation": {"source": "a calculated one from the Alexandria database", "space_group": "I4/mmm", "cell": {"a": 4.064, "c": 16.32}, "sites": [["Ti", "2a", 0, 0, 0], ["Ti", "8g", 0, 0.5, 0.1226], ["Au", "4e", 0, 0, 0.2589], ["Al", "2b", 0, 0, 0.5]]}}, "values": {"formation_energy_eV_per_atom": -0.375, "energy_above_hull_meV_per_atom": 78, "cohesive_energy_eV_per_atom": 4.61, "band_gap_eV": 0.0, "states_at_fermi_level_per_eV_per_atom": 0.49, "unenhanced_sommerfeld_coefficient_mJ_per_K2_per_mol_of_atoms": 1.16, "density_g_per_cm3": 8.17, "volume_Å3_per_atom": 16.78, "magnetic_order": "antiferromagnetic", "kind_of_order_is_decided_in_this_method": false, "net_moment_μB_per_formula_unit": 0.0, "formation_energy_with_spin_orbit_eV_per_atom": -0.392, "band_gap_with_spin_orbit_eV": 0.0, "states_at_fermi_level_with_spin_orbit_per_eV_per_atom": 0.5, "dimensions_of_bonding": 3, "is_polar": false, "nearest_neighbours_Å": {"Ti–Au": 2.81, "Ti–Al": 2.87, "Ti–Ti": 2.87}, "neighbours": {"Ti1": "8 Ti at 2.87 Å and 4 Al at 2.87 Å [cuboctahedron]", "Ti2": "4 Au (2 at 2.81 and 2 at 2.95 Å), 6 Ti at 2.87 Å and 2 Al at 2.87 Å [cuboctahedron]", "Au": "8 Ti (4 at 2.81 and 4 at 2.95 Å) and 4 Au at 2.88 Å [cuboctahedron]", "Al": "12 Ti at 2.87 Å [cuboctahedron]"}, "shortest_distances_of_other_pairs_Å": {"Au–Al": 3.98}, "lowest_mixture_of_other_formulas": [{"formula": "Ti3Au", "space_group": "Pm-3n", "share_of_atoms": 0.5, "formation_energy_eV_per_atom": -0.387, "structure_is_from": "the Materials Project"}, {"formula": "Ti2AuAl", "space_group": "P4/mmm", "share_of_atoms": 0.5, "formation_energy_eV_per_atom": -0.519, "structure_is_from": "OQMD"}], "energy_above_that_mixture_meV_per_atom": 78}, "notes_on_the_results": {"notes": ["DFT reaches this structure both by itself and after a learned potential has taken the relaxation's first steps. No distortion of lower symmetry was looked for, except any that an order of spins or orbitals brings, so the crystal may be unstable against one.", "The magnetic order is undecided, since the lowest states are too close to rank with confidence."]}, "run_times": {"relaxation_and_ground_state": ["The learned potential PET-MAD, first guess at the structure, which DFT may not use (8 atoms): 11 s on 4 vCPUs (AMD EPYC).", "Our DFT code, r²SCAN single point, 2 runs (8 atoms, 64 k-points, spin-polarised): 11 to 15 s each on 4 vCPUs (AMD EPYC).", "Our DFT code, r²SCAN single point (16 atoms, 144 k-points, spin-polarised, light settings): 1.9 min on 16 vCPUs (AMD EPYC).", "Our DFT code, r²SCAN relaxation, 3 runs (8 atoms, spin-polarised): from 14 s (400 k-points, 7 steps) to 18 s (784 k-points, 4 steps) on 16 vCPUs, summing to 48 s.", "Our DFT code, r²SCAN relaxation (8 atoms, 100 k-points, spin-polarised, 4 steps): 15 s on 4 vCPUs (AMD EPYC).", "Our DFT code, r²SCAN single point, 14 runs: from 7 s (8 atoms, 243 k-points, light settings) to 55 s (16 atoms, 144 k-points, spin-polarised, light settings) on 4 vCPUs (AMD EPYC), summing to 4.8 min.", "Our DFT code, r²SCAN single point, 4 runs (16 atoms, spin-polarised): from 14 s to 56 s (both of those: 144 k-points, light settings) on 16 vCPUs, summing to 1.8 min.", "Our DFT code, r²SCAN single point with band energies (16 atoms, 392 k-points, bands at 103 k-points, spin-polarised): 33 s on 16 vCPUs (Intel Xeon).", "Our DFT code, r²SCAN single point with density of states (16 atoms, 98 k-points, 784-point k-mesh for the density of states, spin-polarised): 28 s on 16 vCPUs (Intel Xeon).", "Our DFT code, r²SCAN+SOC single point with density of states (16 atoms, 98 k-points, 784-point k-mesh for the density of states): 62 s on 16 vCPUs (AMD EPYC).", "Together these used 2.1 vCPU-hours."]}}